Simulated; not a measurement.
{"series": "A molecule breaks one of a surface atom's bonds (the etchant: HF; the surface: Ge(100)-(2×1), with one SH and one H on each dimer, and every SH on the same side of the row; the site: 2; the bond: to SH; the atom's end groups: (SH); the atom's bonds to the solid: 3)", "what_changes": "the proton's relay", "about": "These values are gathered from the members' own records, and the series may have further members that aren't given here. A pair of members is compared in the methods that have both. The methods disagree on it if two put it in opposite orders, each by more than any stated margin, and it's otherwise too close to tell if one is within that margin. Signs are counted likewise. A percentage is null where the mean size is within the margin. Agreement between methods doesn't show that they're right.", "quantities": [{"quantity": "the barrier from the lowest earlier minimum on the surface to the saddle, in eV", "methods_and_checks": ["Plane-wave PAW DFT on slabs in the DFT code, with no zero-point terms. A learned potential proposed the structures, r²SCAN+rVV10 converged them, and any other method is a single point on those. Where 17 saddles from the same search were set against experiments, mostly for small molecules on silicon and metals, r²SCAN+rVV10's energy from the gas was off by 0.38 eV on average (70% of their mean size), and too low in 16. Against seven measured activation energies of eliminations from silanes, halodisilanes and germanes in the gas, r²SCAN+rVV10 with zero-point terms was off by 0.18 eV on average (8%), and missed our mark on the changes between like reactions (0.28 eV off, or about 100% of their mean size). On those molecules ωB97M-V (7%) and CCSD(T) (5%) met our marks. The highest step of one atom's removal didn't predict the measured activation energies of eight whole etches of Si and SiO₂, and missed our mark. Three of those, all by halogens or their atoms, had a stage for which no path to a stable product was found, and the other five were off by 0.8 eV on average (about 80%). RPBE has no dispersion term, so can put a state that dispersion binds, as it does a large adsorbed molecule, far too high. The methods' agreement is therefore also counted without it. A value “on a cluster” is a hybrid's on the slab, corrected to the named method on a cluster that is cut from it, and so isn't independent of that hybrid's."], "members": [{"member": "HF", "r²SCAN+rVV10": 0.92, "CCSD(T) on a cluster": 1.24, "HSE06-D3(BJ)": 1.0, "rev-vdW-DF2": 0.77, "RPBE": 0.74, "ωB97M-V": 1.12}, {"member": "H₂O", "note": "It counts from an adsorbed form off the path, in which one gas lies 5.3 Å from the nearest of the surface's reacting atoms, and 0.17 eV of it in r²SCAN+rVV10 is only the rise from there to the path's start.", "r²SCAN+rVV10": 1.09, "CCSD(T) on a cluster": 1.5, "HSE06-D3(BJ)": 1.22, "rev-vdW-DF2": 1.01, "RPBE": 1.21, "ωB97M-V": 1.35}], "agreement": {"margin": 0.03, "all methods but CCSD(T) on a cluster and RPBE": {"on_each_member's_sign": {"agree": 2, "disagree": 0}, "on_each_pair's_order": {"agree": 1, "disagree": 0}}, "all methods": {"on_each_member's_sign": {"agree": 2, "disagree": 0}, "on_each_pair's_order": {"agree": 1, "disagree": 0}}, "HSE06-D3(BJ) against r²SCAN+rVV10": {"on_each_member's_sign": {"agree": 2, "disagree": 0}, "on_each_pair's_order": {"agree": 1, "disagree": 0}, "mean_difference": 0.105, "mean_absolute_difference_as_percent_of_the_mean_size": 10.4, "mean_absolute_difference_in_changes_between_members_as_percent_of_their_mean_size": 29.4}, "rev-vdW-DF2 against r²SCAN+rVV10": {"on_each_member's_sign": {"agree": 2, "disagree": 0}, "on_each_pair's_order": {"agree": 1, "disagree": 0}, "mean_difference": -0.115, "mean_absolute_difference_as_percent_of_the_mean_size": 11.4, "mean_absolute_difference_in_changes_between_members_as_percent_of_their_mean_size": 41.2}, "ωB97M-V against r²SCAN+rVV10": {"on_each_member's_sign": {"agree": 2, "disagree": 0}, "on_each_pair's_order": {"agree": 1, "disagree": 0}, "mean_difference": 0.23, "mean_absolute_difference_as_percent_of_the_mean_size": 22.9, "mean_absolute_difference_in_changes_between_members_as_percent_of_their_mean_size": 35.3}, "CCSD(T) on a cluster against r²SCAN+rVV10": {"on_each_member's_sign": {"agree": 2, "disagree": 0}, "on_each_pair's_order": {"agree": 1, "disagree": 0}, "mean_difference": 0.365, "mean_absolute_difference_as_percent_of_the_mean_size": 36.3, "mean_absolute_difference_in_changes_between_members_as_percent_of_their_mean_size": 52.9}, "RPBE against r²SCAN+rVV10": {"on_each_member's_sign": {"agree": 2, "disagree": 0}, "on_each_pair's_order": {"agree": 1, "disagree": 0}, "mean_difference": -0.03, "mean_absolute_difference_as_percent_of_the_mean_size": 14.9, "mean_absolute_difference_in_changes_between_members_as_percent_of_their_mean_size": 176.5}}}, {"quantity": "the largest rise on the whole way from the reactants to the products, any desorption included, in eV", "methods_and_checks": ["Plane-wave PAW DFT on slabs in the DFT code, with no zero-point terms. A learned potential proposed the structures, r²SCAN+rVV10 converged them, and any other method is a single point on those. Where 17 saddles from the same search were set against experiments, mostly for small molecules on silicon and metals, r²SCAN+rVV10's energy from the gas was off by 0.38 eV on average (70% of their mean size), and too low in 16. Against seven measured activation energies of eliminations from silanes, halodisilanes and germanes in the gas, r²SCAN+rVV10 with zero-point terms was off by 0.18 eV on average (8%), and missed our mark on the changes between like reactions (0.28 eV off, or about 100% of their mean size). On those molecules ωB97M-V (7%) and CCSD(T) (5%) met our marks. The highest step of one atom's removal didn't predict the measured activation energies of eight whole etches of Si and SiO₂, and missed our mark. Three of those, all by halogens or their atoms, had a stage for which no path to a stable product was found, and the other five were off by 0.8 eV on average (about 80%). RPBE has no dispersion term, so can put a state that dispersion binds, as it does a large adsorbed molecule, far too high. The methods' agreement is therefore also counted without it. A value “on a cluster” is a hybrid's on the slab, corrected to the named method on a cluster that is cut from it, and so isn't independent of that hybrid's."], "members": [{"member": "HF", "note": "It includes the relay's own desorption.", "r²SCAN+rVV10": 1.16, "CCSD(T) on a cluster": 1.24, "HSE06-D3(BJ)": 1.2, "rev-vdW-DF2": 1.05, "RPBE": 0.74, "ωB97M-V": 1.12}, {"member": "H₂O", "note": "It counts from an adsorbed form off the path, in which one gas lies 5.3 Å from the nearest of the surface's reacting atoms, and 0.17 eV of it in r²SCAN+rVV10 is only the rise from there to the path's start. It includes the relay's own desorption.", "r²SCAN+rVV10": 1.35, "CCSD(T) on a cluster": 1.5, "HSE06-D3(BJ)": 1.46, "rev-vdW-DF2": 1.25, "RPBE": 1.21, "ωB97M-V": 1.35}], "agreement": {"margin": 0.03, "all methods but CCSD(T) on a cluster and RPBE": {"on_each_member's_sign": {"agree": 2, "disagree": 0}, "on_each_pair's_order": {"agree": 1, "disagree": 0}}, "all methods": {"on_each_member's_sign": {"agree": 2, "disagree": 0}, "on_each_pair's_order": {"agree": 1, "disagree": 0}}, "HSE06-D3(BJ) against r²SCAN+rVV10": {"on_each_member's_sign": {"agree": 2, "disagree": 0}, "on_each_pair's_order": {"agree": 1, "disagree": 0}, "mean_difference": 0.075, "mean_absolute_difference_as_percent_of_the_mean_size": 6.0, "mean_absolute_difference_in_changes_between_members_as_percent_of_their_mean_size": 36.8}, "rev-vdW-DF2 against r²SCAN+rVV10": {"on_each_member's_sign": {"agree": 2, "disagree": 0}, "on_each_pair's_order": {"agree": 1, "disagree": 0}, "mean_difference": -0.105, "mean_absolute_difference_as_percent_of_the_mean_size": 8.4, "mean_absolute_difference_in_changes_between_members_as_percent_of_their_mean_size": 5.3}, "ωB97M-V against r²SCAN+rVV10": {"on_each_member's_sign": {"agree": 2, "disagree": 0}, "on_each_pair's_order": {"agree": 1, "disagree": 0}, "mean_difference": -0.02, "mean_absolute_difference_as_percent_of_the_mean_size": 1.6, "mean_absolute_difference_in_changes_between_members_as_percent_of_their_mean_size": 21.1}, "CCSD(T) on a cluster against r²SCAN+rVV10": {"on_each_member's_sign": {"agree": 2, "disagree": 0}, "on_each_pair's_order": {"agree": 1, "disagree": 0}, "mean_difference": 0.115, "mean_absolute_difference_as_percent_of_the_mean_size": 9.2, "mean_absolute_difference_in_changes_between_members_as_percent_of_their_mean_size": 36.8}, "RPBE against r²SCAN+rVV10": {"on_each_member's_sign": {"agree": 2, "disagree": 0}, "on_each_pair's_order": {"agree": 1, "disagree": 0}, "mean_difference": -0.28, "mean_absolute_difference_as_percent_of_the_mean_size": 22.3, "mean_absolute_difference_in_changes_between_members_as_percent_of_their_mean_size": 147.4}}}, {"quantity": "the saddle's energy from the gas, in eV", "methods_and_checks": ["Plane-wave PAW DFT on slabs in the DFT code, with no zero-point terms. A learned potential proposed the structures, r²SCAN+rVV10 converged them, and any other method is a single point on those. Where 17 saddles from the same search were set against experiments, mostly for small molecules on silicon and metals, r²SCAN+rVV10's energy from the gas was off by 0.38 eV on average (70% of their mean size), and too low in 16. Against seven measured activation energies of eliminations from silanes, halodisilanes and germanes in the gas, r²SCAN+rVV10 with zero-point terms was off by 0.18 eV on average (8%), and missed our mark on the changes between like reactions (0.28 eV off, or about 100% of their mean size). On those molecules ωB97M-V (7%) and CCSD(T) (5%) met our marks. The highest step of one atom's removal didn't predict the measured activation energies of eight whole etches of Si and SiO₂, and missed our mark. Three of those, all by halogens or their atoms, had a stage for which no path to a stable product was found, and the other five were off by 0.8 eV on average (about 80%). RPBE has no dispersion term, so can put a state that dispersion binds, as it does a large adsorbed molecule, far too high. The methods' agreement is therefore also counted without it. A value “on a cluster” is a hybrid's on the slab, corrected to the named method on a cluster that is cut from it, and so isn't independent of that hybrid's."], "members": [{"member": "HF", "r²SCAN+rVV10": -0.12, "CCSD(T) on a cluster": 0.39, "HSE06-D3(BJ)": 0.14, "rev-vdW-DF2": -0.12, "RPBE": 0.51, "ωB97M-V": 0.18}, {"member": "H₂O", "r²SCAN+rVV10": -0.07, "CCSD(T) on a cluster": 0.49, "HSE06-D3(BJ)": 0.17, "rev-vdW-DF2": -0.02, "RPBE": 0.82, "ωB97M-V": 0.29}], "agreement": {"margin": 0.03, "all methods but CCSD(T) on a cluster and RPBE": {"on_each_member's_sign": {"agree": 0, "disagree": 2}, "on_each_pair's_order": {"agree": 0, "disagree": 0, "too_close_to_tell": 1}}, "all methods": {"on_each_member's_sign": {"agree": 0, "disagree": 2}, "on_each_pair's_order": {"agree": 0, "disagree": 0, "too_close_to_tell": 1}}, "HSE06-D3(BJ) against r²SCAN+rVV10": {"on_each_member's_sign": {"agree": 0, "disagree": 2}, "on_each_pair's_order": {"agree": 0, "disagree": 0, "too_close_to_tell": 1}, "mean_difference": 0.25, "mean_absolute_difference_as_percent_of_the_mean_size": 263.2, "mean_absolute_difference_in_changes_between_members_as_percent_of_their_mean_size": 40.0}, "rev-vdW-DF2 against r²SCAN+rVV10": {"on_each_member's_sign": {"agree": 1, "disagree": 0, "too_close_to_tell": 1}, "on_each_pair's_order": {"agree": 1, "disagree": 0}, "mean_difference": 0.025, "mean_absolute_difference_as_percent_of_the_mean_size": 26.3, "mean_absolute_difference_in_changes_between_members_as_percent_of_their_mean_size": 100.0}, "ωB97M-V against r²SCAN+rVV10": {"on_each_member's_sign": {"agree": 0, "disagree": 2}, "on_each_pair's_order": {"agree": 1, "disagree": 0}, "mean_difference": 0.33, "mean_absolute_difference_as_percent_of_the_mean_size": 347.4, "mean_absolute_difference_in_changes_between_members_as_percent_of_their_mean_size": 120.0}, "CCSD(T) on a cluster against r²SCAN+rVV10": {"on_each_member's_sign": {"agree": 0, "disagree": 2}, "on_each_pair's_order": {"agree": 1, "disagree": 0}, "mean_difference": 0.535, "mean_absolute_difference_as_percent_of_the_mean_size": 563.2, "mean_absolute_difference_in_changes_between_members_as_percent_of_their_mean_size": 100.0}, "RPBE against r²SCAN+rVV10": {"on_each_member's_sign": {"agree": 0, "disagree": 2}, "on_each_pair's_order": {"agree": 1, "disagree": 0}, "mean_difference": 0.76, "mean_absolute_difference_as_percent_of_the_mean_size": 800.0, "mean_absolute_difference_in_changes_between_members_as_percent_of_their_mean_size": 520.0}}}, {"quantity": "the adsorption energy, in eV", "methods_and_checks": ["Plane-wave PAW DFT on slabs in the DFT code, with no zero-point terms. A learned potential proposed the structures, r²SCAN+rVV10 converged them, and any other method is a single point on those. Where 17 saddles from the same search were set against experiments, mostly for small molecules on silicon and metals, r²SCAN+rVV10's energy from the gas was off by 0.38 eV on average (70% of their mean size), and too low in 16. Against seven measured activation energies of eliminations from silanes, halodisilanes and germanes in the gas, r²SCAN+rVV10 with zero-point terms was off by 0.18 eV on average (8%), and missed our mark on the changes between like reactions (0.28 eV off, or about 100% of their mean size). On those molecules ωB97M-V (7%) and CCSD(T) (5%) met our marks. The highest step of one atom's removal didn't predict the measured activation energies of eight whole etches of Si and SiO₂, and missed our mark. Three of those, all by halogens or their atoms, had a stage for which no path to a stable product was found, and the other five were off by 0.8 eV on average (about 80%). RPBE has no dispersion term, so can put a state that dispersion binds, as it does a large adsorbed molecule, far too high. The methods' agreement is therefore also counted without it. A value “on a cluster” is a hybrid's on the slab, corrected to the named method on a cluster that is cut from it, and so isn't independent of that hybrid's."], "members": [{"member": "HF", "r²SCAN+rVV10": -1.04, "CCSD(T) on a cluster": -0.85, "HSE06-D3(BJ)": -0.86, "rev-vdW-DF2": -0.9, "RPBE": -0.23, "ωB97M-V": -0.93}, {"member": "H₂O", "r²SCAN+rVV10": -1.16, "CCSD(T) on a cluster": -1.01, "HSE06-D3(BJ)": -1.05, "rev-vdW-DF2": -1.03, "RPBE": -0.39, "ωB97M-V": -1.06}], "agreement": {"margin": 0.03, "all methods but CCSD(T) on a cluster and RPBE": {"on_each_member's_sign": {"agree": 2, "disagree": 0}, "on_each_pair's_order": {"agree": 1, "disagree": 0}}, "all methods": {"on_each_member's_sign": {"agree": 2, "disagree": 0}, "on_each_pair's_order": {"agree": 1, "disagree": 0}}, "HSE06-D3(BJ) against r²SCAN+rVV10": {"on_each_member's_sign": {"agree": 2, "disagree": 0}, "on_each_pair's_order": {"agree": 1, "disagree": 0}, "mean_difference": 0.145, "mean_absolute_difference_as_percent_of_the_mean_size": 13.2, "mean_absolute_difference_in_changes_between_members_as_percent_of_their_mean_size": 58.3}, "rev-vdW-DF2 against r²SCAN+rVV10": {"on_each_member's_sign": {"agree": 2, "disagree": 0}, "on_each_pair's_order": {"agree": 1, "disagree": 0}, "mean_difference": 0.135, "mean_absolute_difference_as_percent_of_the_mean_size": 12.3, "mean_absolute_difference_in_changes_between_members_as_percent_of_their_mean_size": 8.3}, "ωB97M-V against r²SCAN+rVV10": {"on_each_member's_sign": {"agree": 2, "disagree": 0}, "on_each_pair's_order": {"agree": 1, "disagree": 0}, "mean_difference": 0.105, "mean_absolute_difference_as_percent_of_the_mean_size": 9.5, "mean_absolute_difference_in_changes_between_members_as_percent_of_their_mean_size": 8.3}, "CCSD(T) on a cluster against r²SCAN+rVV10": {"on_each_member's_sign": {"agree": 2, "disagree": 0}, "on_each_pair's_order": {"agree": 1, "disagree": 0}, "mean_difference": 0.17, "mean_absolute_difference_as_percent_of_the_mean_size": 15.5, "mean_absolute_difference_in_changes_between_members_as_percent_of_their_mean_size": 33.3}, "RPBE against r²SCAN+rVV10": {"on_each_member's_sign": {"agree": 2, "disagree": 0}, "on_each_pair's_order": {"agree": 1, "disagree": 0}, "mean_difference": 0.79, "mean_absolute_difference_as_percent_of_the_mean_size": 71.8, "mean_absolute_difference_in_changes_between_members_as_percent_of_their_mean_size": 33.3}}}, {"quantity": "the reaction energy, in eV", "methods_and_checks": ["Plane-wave PAW DFT on slabs in the DFT code, with no zero-point terms. A learned potential proposed the structures, r²SCAN+rVV10 converged them, and any other method is a single point on those. Where 17 saddles from the same search were set against experiments, mostly for small molecules on silicon and metals, r²SCAN+rVV10's energy from the gas was off by 0.38 eV on average (70% of their mean size), and too low in 16. Against seven measured activation energies of eliminations from silanes, halodisilanes and germanes in the gas, r²SCAN+rVV10 with zero-point terms was off by 0.18 eV on average (8%), and missed our mark on the changes between like reactions (0.28 eV off, or about 100% of their mean size). On those molecules ωB97M-V (7%) and CCSD(T) (5%) met our marks. The highest step of one atom's removal didn't predict the measured activation energies of eight whole etches of Si and SiO₂, and missed our mark. Three of those, all by halogens or their atoms, had a stage for which no path to a stable product was found, and the other five were off by 0.8 eV on average (about 80%). RPBE has no dispersion term, so can put a state that dispersion binds, as it does a large adsorbed molecule, far too high. The methods' agreement is therefore also counted without it. A value “on a cluster” is a hybrid's on the slab, corrected to the named method on a cluster that is cut from it, and so isn't independent of that hybrid's. A relay comes back unchanged, so it can't change this energy. Any differences here only show which forms of the surface and the product each case's search found."], "members": [{"member": "HF", "r²SCAN+rVV10": 0.12, "CCSD(T) on a cluster": 0.22, "HSE06-D3(BJ)": 0.34, "rev-vdW-DF2": 0.15, "RPBE": -0.04, "ωB97M-V": 0.14}, {"member": "H₂O", "note": "It's to the lowest product found. The path's own is +0.19 eV in r²SCAN+rVV10.", "r²SCAN+rVV10": 0.12, "CCSD(T) on a cluster": 0.22, "HSE06-D3(BJ)": 0.34, "rev-vdW-DF2": 0.15, "RPBE": -0.04, "ωB97M-V": 0.14}], "agreement": {"margin": 0.03, "all methods but CCSD(T) on a cluster and RPBE": {"on_each_member's_sign": {"agree": 2, "disagree": 0}, "on_each_pair's_order": {"agree": 0, "disagree": 0, "too_close_to_tell": 1}}, "all methods": {"on_each_member's_sign": {"agree": 0, "disagree": 2}, "on_each_pair's_order": {"agree": 0, "disagree": 0, "too_close_to_tell": 1}}, "HSE06-D3(BJ) against r²SCAN+rVV10": {"on_each_member's_sign": {"agree": 2, "disagree": 0}, "on_each_pair's_order": {"agree": 0, "disagree": 0, "too_close_to_tell": 1}, "mean_difference": 0.22, "mean_absolute_difference_as_percent_of_the_mean_size": 183.3, "mean_absolute_difference_in_changes_between_members_as_percent_of_their_mean_size": null}, "rev-vdW-DF2 against r²SCAN+rVV10": {"on_each_member's_sign": {"agree": 2, "disagree": 0}, "on_each_pair's_order": {"agree": 0, "disagree": 0, "too_close_to_tell": 1}, "mean_difference": 0.03, "mean_absolute_difference_as_percent_of_the_mean_size": 25.0, "mean_absolute_difference_in_changes_between_members_as_percent_of_their_mean_size": null}, "ωB97M-V against r²SCAN+rVV10": {"on_each_member's_sign": {"agree": 2, "disagree": 0}, "on_each_pair's_order": {"agree": 0, "disagree": 0, "too_close_to_tell": 1}, "mean_difference": 0.02, "mean_absolute_difference_as_percent_of_the_mean_size": 16.7, "mean_absolute_difference_in_changes_between_members_as_percent_of_their_mean_size": null}, "CCSD(T) on a cluster against r²SCAN+rVV10": {"on_each_member's_sign": {"agree": 2, "disagree": 0}, "on_each_pair's_order": {"agree": 0, "disagree": 0, "too_close_to_tell": 1}, "mean_difference": 0.1, "mean_absolute_difference_as_percent_of_the_mean_size": 83.3, "mean_absolute_difference_in_changes_between_members_as_percent_of_their_mean_size": null}, "RPBE against r²SCAN+rVV10": {"on_each_member's_sign": {"agree": 0, "disagree": 2}, "on_each_pair's_order": {"agree": 0, "disagree": 0, "too_close_to_tell": 1}, "mean_difference": -0.16, "mean_absolute_difference_as_percent_of_the_mean_size": 133.3, "mean_absolute_difference_in_changes_between_members_as_percent_of_their_mean_size": null}}}]}